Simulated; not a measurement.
{"formula": "In3Al", "space_group": "P4/mmm", "property": "orbital make-up of the electronic states", "method": {"name": "r²SCAN, with Löwdin's projections of the states", "program": "our DFT code", "known_error": "In our tests on 61 crystals, our DFT code and VASP agreed within 0.05 eV on a centre and 1 point on a share nine times in ten, but another choice of orbitals often changes a share by 10 to 60% of itself, and typically moves a centre by 0.1 eV, or by 0.3 for an early metal's d and 0.7 for a metal's p."}, "notes": ["Our DFT code projects the states on free atoms' orbitals, made orthogonal by Löwdin's method, and our own script averages over energy, so counts and shares are approximate.", "A shell's centre is the mean energy of the middle 80% of its filled states, over all its element's atoms, and its marks are the means around their 10% and 90% points. Its count includes its share of the bonds, so a formally empty shell has one too.", "Energies are from the Fermi level, and states are counted down to −17 eV. A shell may have gaps between its marks, so its centre is a mean and needn't be a level. Weight in a distant band can pull a mark far out, and the centre too.", "Densities of states are of both spins, and are converged to about 5%, except beside narrow peaks and in dips. Those at the Fermi level are averaged over about 0.1 eV, so beside a steep edge they take in its tail.", "The rest of the states lies in shells that aren't named, such as most elements' outer s, or in no orbital, as between the atoms.", "These states are calculated without spin–orbit coupling, which would split In 5p."], "structure": {"cell": {"a": 3.152, "c": 9.607}, "sites": [["In", "1a", 0, 0, 0], ["In", "2h", 0.5, 0.5, 0.2753], ["Al", "1b", 0, 0, 0.5]], "relaxed_in": "r²SCAN", "starting_structure": "a calculated one from the Alexandria database"}, "values": {"filled_shells": {"In 5s": {"electrons_per_atom": 1.3, "centre_eV": -4.63, "lower_mark_eV": -8.7, "upper_mark_eV": -1.0}, "In 5p": {"electrons_per_atom": 1.8, "centre_eV": -3.81, "lower_mark_eV": -8.1, "upper_mark_eV": -0.7}, "Al 3p": {"electrons_per_atom": 1.8, "centre_eV": -4.05, "lower_mark_eV": -8.4, "upper_mark_eV": -0.7}}, "states_at_the_fermi_level_per_eV_per_atom": 0.42, "mean_states_per_eV_per_atom_in_ranges_from_the_fermi_level": {"−1.5 to 0 eV": 0.41, "−0.3 to 0 eV": 0.4, "0 to 0.3 eV": 0.48, "0 to 1.5 eV": 0.46}, "shares_at_the_fermi_level_percent": {"In 5p": 50, "In 5s": 22, "Al 3p": 15, "the rest": 13}, "states_at_the_fermi_level_per_eV_per_atom_of_its_element": {"In 5s": 0.12, "In 5p": 0.28, "Al 3p": 0.26}}, "ground_state": {"method": "r²SCAN", "program": "our DFT code", "energy_above_hull_meV_per_atom": 122, "magnetic_order": "none"}, "notes_on_the_results": {"notes": ["Within 1.5 eV of the Fermi level the density of states, per eV and atom and averaged over about 0.1 eV, is highest (0.50) at +0.85 eV. Within 1.5 eV of the Fermi level it is lowest (0.36) at −0.35 eV."]}, "run_times": {"this_property": ["Our DFT code, r²SCAN single point with density of states (4 atoms, 484 k-points, 3,087-point k-mesh for the density of states): 30 s on 4 vCPUs (Intel Xeon)."]}}